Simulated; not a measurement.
{"formula": "Fe6GaGe", "space_group": "P-6m2", "property": "optical response and colour of a metal", "method": {"name": "r²SCAN", "program": "dft", "known_error": "In our tests on 21 metals, its reflectance near 633 nm missed the measured one by 4 percentage points in the median, but by 19 to 28 in copper, TiN and AuAl₂, and in an earlier test by 38 in VN."}, "notes": ["The spectrum is that of independent particles, without local fields or spin–orbit coupling. The free electrons' damping isn't calculated, but taken as 0.1 eV. The transitions between bands are smeared by 0.1 eV, and their lifetimes, which would smooth peaks and dips, are left out.", "A reflectance is a flat surface's at normal incidence, and the colour is that of its mirror reflection in daylight. They and ε are means over polarisations. The film is free-standing and has that mean ε, and the sunlight is AM1.5G. The sphere is far smaller than the wavelength, and a value for a range is a mean over photon energy.", "These are the figures of the magnetic order that is given, and can change much with that order. The plasma energy and colour can be far off if the moments are false.", "The lowest plasmon is taken as the first energy at which ε₁ rises through zero with an ε₂ under 2, or under 5 if that zero is sharp. The strongest peak of energy loss can lie far higher. Over 8 eV ε₁ often grazes zero, so the plasmon can be many eV wide, and another zero could have counted. Its energy hasn't been tested against measurement.", "The remaining notes are on the crystal's structure and ground state.", "r²SCAN puts the magnetic metals Cr, Fe and Co too low in energy beside many of their compounds, so one that has been made can seem unstable, most of all where that element is among its competing phases.", "r²SCAN can give a metal moments that are too large, or that the real one lacks, and can choose the wrong order."], "values": {"unscreened_plasma_energy_of_free_electrons_eV": 4.53, "least_unscreened_plasma_energy_over_polarisations_eV": 4.04, "polarisation_of_plasmon_and_onset": "along c", "lowest_plasmon_eV": 18.31, "interband_onset_eV": null, "reflectance_percent": {"450 nm": 55, "550 nm": 56, "633 nm": 57, "650 nm": 57}, "permittivity_at_633_nm": {"ε1": -0.78, "ε2": 23}, "interband_ε2": {"0.5 eV": 78, "0.75 eV": 45, "1 eV": 33, "1.25 eV": 22, "1.5 eV": 23, "2 eV": 22, "3 eV": 14, "5 eV": 7.3}, "plasmonic_quality_−ε1/ε2_at_633_nm": 0.03, "colour_CIELAB": {"L*": 80, "a*": 0, "b*": 1, "C*": 1}, "sunlight_absorbed_by_an_opaque_piece_percent": 39, "daylight_through_a_10_nm_film_percent": 21, "width_of_hyperbolic_range_eV": 0.0, "absorption_of_a_small_sphere_in_water_um2_per_um3": {"400 to 700 nm": 15, "700 to 1350 nm": 5.6}, "mean_interband_ε2_from_800_to_2500_nm": 36}, "structure": {"cell": {"a": 5.164, "c": 4.22}, "sites": [["Fe", "3j", 0.5062, 0.4938, 0], ["Fe", "3k", 0.8269, 0.1731, 0.5], ["Ga", "1a", 0, 0, 0], ["Ge", "1d", "1/3", "2/3", 0.5]], "relaxed_in": "r²SCAN", "starting_structure": "a calculated one from the Alexandria database"}, "ground_state": {"method": "r²SCAN", "program": "dft", "energy_above_hull_meV_per_atom": 37, "magnetic_order": "ferromagnetic"}, "notes_on_the_results": {"notes": ["The free electrons' plasma energy is 4.53 eV (4.0 across c and 5.4 along c). The plasmon is given for light polarised along c, where the crystal conducts best. That polarisation's ε₁ first rises through zero at 4.30 eV, but with an ε₂ of 8.0 that is too damped to count as a plasmon. The lowest zero that is sharp, or has little loss, is the plasmon at 18.31 eV.", "Up to 8 eV, the mean ε₂ of the transitions between bands has a local peak of 8.2 at 7.0 eV. For light polarised along c, the ε₂ of the transitions between bands is already over 1 at 0.3 eV, the lowest energy that is looked at, so no onset is given. A clear window, in which it stays under 1 just above the plasmon, is looked for only where the plasmon lies under 5 eV.", "At 633 nm, by axis, ε is 0.78 + 24i across c and −3.9 + 20i along c.", "The absorption of a small sphere of it in water has no strong, clear peak between 0.5 and 5 eV, but rises to 60 μm² per μm³ by 5 eV. The sphere's plasmon needs ε₁ near −3.5 and a small ε₂.", "From 1.44 eV to 2.00 eV, ε₁ is negative for one polarisation and positive for another, and that is the widest of several such stretches. But to count as hyperbolic it has to be larger in size than ε₂ in both, and no such range is 0.05 eV wide. Within that stretch it comes nearest at 1.80 eV, where ε is 2.4 + 23i across c and −2.8 + 22i along c.", "The remaining notes are on the crystal's structure and ground state.", "The crystal lies 37 meV per atom above another structure of this formula, one built by analogy with a form of Ni₆AlGe, in space group P4/mmm."]}, "run_times": {"this_property": ["r²SCAN single point with independent-particle optics (8 atoms, 1,200 k-points, 62 empty bands, spin-polarised): 56 min on 4 vCPUs (AMD EPYC)."]}}